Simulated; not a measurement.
{"formula": "SrAs3", "space_group": "C2/m", "property": "electric field gradients and quadrupole couplings", "method": {"name": "r²SCAN+rVV10", "program": "dft", "known_error": "In our tests on 74 crystals, 83 quadrupole couplings of various elements lay typically 10% from the measured ones, and within 25% four times in five, though small ones can be far off."}, "notes": ["The gradients are for atoms at rest. Vzz is the tensor's principal value of largest size. A coupling is the size of eQVzz/h, for the isotope's tabulated quadrupole moment Q (Stone, IAEA, INDC(NDS)-0833, 2021). A site's number counts its element's sites in the structure's order.", "The remaining notes are on the crystal's structure and ground state.", "A crystal with this formula and space group has been made, but this one began from another, predicted structure, and needn't have the same arrangement of atoms."], "caution": "Some of these results are doubtful; see the notes after them.", "values": {"sites": {"Sr1": {"Vzz_1e21_V_per_m2": 3.03, "asymmetry": 0.82, "isotope": "87Sr", "quadrupole_coupling_size_MHz": 22.4, "highest_NQR_line_MHz": 3.52}, "Sr2": {"Vzz_1e21_V_per_m2": 3.04, "asymmetry": 0.1, "isotope": "87Sr", "quadrupole_coupling_size_MHz": 22.4, "highest_NQR_line_MHz": 3.74}, "As1": {"Vzz_1e21_V_per_m2": -15.8, "asymmetry": 0.1, "Vzz_axis": "at 69° to its shortest bond (to As)", "isotope": "75As", "quadrupole_coupling_size_MHz": 119, "highest_NQR_line_MHz": 59.5}, "As2": {"Vzz_1e21_V_per_m2": -17.0, "asymmetry": 0.03, "Vzz_axis": "at 66° to its shortest bond (to As)", "isotope": "75As", "quadrupole_coupling_size_MHz": 127, "highest_NQR_line_MHz": 63.8}, "As3": {"Vzz_1e21_V_per_m2": -26.4, "asymmetry": 0.51, "Vzz_axis": "at 89° to its shortest bond (to As)", "isotope": "75As", "quadrupole_coupling_size_MHz": 199, "highest_NQR_line_MHz": 104}, "As4": {"Vzz_1e21_V_per_m2": -30.6, "asymmetry": 0.51, "Vzz_axis": "at 87° to its shortest bond (to As)", "isotope": "75As", "quadrupole_coupling_size_MHz": 230, "highest_NQR_line_MHz": 120}}}, "structure": {"cell": {"a": 11.94, "b": 7.803, "c": 8.893, "beta": 102.6}, "sites": [["Sr", "4i", 0.0354, 0, 0.2416], ["Sr", "4i", 0.2931, 0, 0.7297], ["As", "4i", 0.3138, 0, 0.3356], ["As", "4i", 0.4289, 0, 0.1385], ["As", "8j", 0.1041, 0.2517, 0.518], ["As", "8j", 0.1466, 0.2364, 0.9944]], "relaxed_in": "r²SCAN+rVV10", "starting_structure": "a guess, made by putting other elements into another crystal's structure, and relaxing or resizing it with learned potentials"}, "ground_state": {"method": "r²SCAN+rVV10", "program": "dft", "energy_above_hull_meV_per_atom": 19, "magnetic_order": "none"}, "notes_on_the_results": {"notes": ["By Löwdin's projections, As2's p orbital along the axis of Vzz holds 1.28 electrons, and the two across it 0.97 each on average; As3's p orbital along the axis of Vzz holds 1.52 electrons, and the two across it 1.03 each on average; As4's p orbital along the axis of Vzz holds 1.53 electrons, and the two across it 1.01 each on average. These counts move charge from anions to cations, so they compare only between sites with like neighbours, and to about 0.03 electron. In our tests such counts followed large changes of a gradient, but not always those of about 10%.", "Where the asymmetry is near 1, Vzz's sign and axis say little.", "The remaining notes are on the crystal's structure and ground state.", "The crystal lies 19 meV per atom above another structure of this formula, one from the Materials Project in space group C2/m too but with its atoms arranged differently.", "In r²SCAN+rVV10, a gap as narrow as this crystal's is often half the real one, or less."]}, "run_times": {"this_property": ["r²SCAN+rVV10 single point with electric field gradients (16 atoms, 128 k-points): 14 s on 16 vCPUs (AMD EPYC).", "r²SCAN+rVV10 single point (16 atoms, 128 k-points): 23 s on 16 vCPUs (AMD EPYC).", "Together these used 9.9 vCPU-minutes."]}}